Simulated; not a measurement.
{"formula": "MnCr3(PO4)6", "space_group": "P1", "property": "electric field gradients and quadrupole couplings", "method": {"name": "r²SCAN+U (U = 1.7 eV on Mn and 1 eV on Cr)", "program": "dft", "known_error": "In our tests on 74 crystals, none a known magnet or with a U, 83 quadrupole couplings lay typically 10% from the measured ones, but small ones can be far off, and in four salts with nearly degenerate d orbitals Fe's Mössbauer splittings were mostly 1.6 to 3 times too large."}, "notes": ["The gradients are for atoms at rest. Vzz is the tensor's principal value of largest size. A coupling is the size of eQVzz/h, for the isotope's tabulated quadrupole moment Q (Stone, IAEA, INDC(NDS)-0833, 2021). A site's number counts its element's sites in the structure's order.", "The gradients are those of the magnetic state, whose order, uneven filling of the orbitals or slight distortion can give a site a gradient or an asymmetry that the structure's symmetry forbids. Where it makes a site's atoms differ, the largest is given. An NQR line leaves out the hyperfine field of that order, which would split it.", "The remaining notes are on the crystal's structure and ground state.", "In our tests on oxides, the gap in r²SCAN with a U missed measured ones by 0.5 eV on average, and was about as often too wide as too narrow.", "r²SCAN+U can choose the wrong magnetic order, or give one to a crystal that really has none.", "With a U, an order of the d orbitals can distort a crystal far more than it really does."], "caution": "Some of these results are doubtful; see the notes after them.", "values": {"sites": {"Mn": {"Vzz_1e21_V_per_m2": 0.34, "asymmetry": 0.28, "Vzz_axis": "towards a neighbouring O", "isotope": "55Mn", "quadrupole_coupling_size_MHz": 2.69, "highest_NQR_line_MHz": 0.795}, "Cr1": {"Vzz_1e21_V_per_m2": 4.9, "asymmetry": 0.36, "isotope": "53Cr", "quadrupole_coupling_size_MHz": 17.8, "highest_NQR_line_MHz": 9.09}, "Cr2": {"Vzz_1e21_V_per_m2": 5.45, "asymmetry": 0.32, "isotope": "53Cr", "quadrupole_coupling_size_MHz": 19.8, "highest_NQR_line_MHz": 10.0}, "Cr3": {"Vzz_1e21_V_per_m2": -6.19, "asymmetry": 0.87, "isotope": "53Cr", "quadrupole_coupling_size_MHz": 22.4, "highest_NQR_line_MHz": 12.6}, "P1": {"Vzz_1e21_V_per_m2": 1.07, "asymmetry": 0.11}, "P2": {"Vzz_1e21_V_per_m2": -1.27, "asymmetry": 0.99}, "P3": {"Vzz_1e21_V_per_m2": 1.68, "asymmetry": 0.87}, "P4": {"Vzz_1e21_V_per_m2": 2.43, "asymmetry": 0.35}, "P5": {"Vzz_1e21_V_per_m2": 1.22, "asymmetry": 0.72}, "P6": {"Vzz_1e21_V_per_m2": 2.77, "asymmetry": 0.53}, "O1": {"Vzz_1e21_V_per_m2": 8.61, "asymmetry": 0.1, "isotope": "17O", "quadrupole_coupling_size_MHz": 5.33, "highest_NQR_line_MHz": 1.6}, "O2": {"Vzz_1e21_V_per_m2": 10.9, "asymmetry": 0.36, "isotope": "17O", "quadrupole_coupling_size_MHz": 6.77, "highest_NQR_line_MHz": 1.98}, "O3": {"Vzz_1e21_V_per_m2": 10.2, "asymmetry": 0.13, "isotope": "17O", "quadrupole_coupling_size_MHz": 6.29, "highest_NQR_line_MHz": 1.88}, "O4": {"Vzz_1e21_V_per_m2": 11.3, "asymmetry": 0.42, "isotope": "17O", "quadrupole_coupling_size_MHz": 7.02, "highest_NQR_line_MHz": 2.04}, "O5": {"Vzz_1e21_V_per_m2": 10.8, "asymmetry": 0.49, "isotope": "17O", "quadrupole_coupling_size_MHz": 6.67, "highest_NQR_line_MHz": 1.92}, "O6": {"Vzz_1e21_V_per_m2": 10.3, "asymmetry": 0.6, "isotope": "17O", "quadrupole_coupling_size_MHz": 6.38, "highest_NQR_line_MHz": 1.8}, "O7": {"Vzz_1e21_V_per_m2": 9.99, "asymmetry": 0.61, "isotope": "17O", "quadrupole_coupling_size_MHz": 6.19, "highest_NQR_line_MHz": 1.75}, "O8": {"Vzz_1e21_V_per_m2": 9.93, "asymmetry": 0.35, "isotope": "17O", "quadrupole_coupling_size_MHz": 6.15, "highest_NQR_line_MHz": 1.8}, "O9": {"Vzz_1e21_V_per_m2": 9.96, "asymmetry": 0.38, "isotope": "17O", "quadrupole_coupling_size_MHz": 6.16, "highest_NQR_line_MHz": 1.8}, "O10": {"Vzz_1e21_V_per_m2": 9.68, "asymmetry": 0.13, "isotope": "17O", "quadrupole_coupling_size_MHz": 5.99, "highest_NQR_line_MHz": 1.79}, "O11": {"Vzz_1e21_V_per_m2": 9.61, "asymmetry": 0.16, "isotope": "17O", "quadrupole_coupling_size_MHz": 5.95, "highest_NQR_line_MHz": 1.77}, "O12": {"Vzz_1e21_V_per_m2": 9.42, "asymmetry": 0.49, "isotope": "17O", "quadrupole_coupling_size_MHz": 5.83, "highest_NQR_line_MHz": 1.68}, "O13": {"Vzz_1e21_V_per_m2": 10.1, "asymmetry": 0.14, "isotope": "17O", "quadrupole_coupling_size_MHz": 6.28, "highest_NQR_line_MHz": 1.88}, "O14": {"Vzz_1e21_V_per_m2": 9.37, "asymmetry": 0.34, "isotope": "17O", "quadrupole_coupling_size_MHz": 5.8, "highest_NQR_line_MHz": 1.7}, "O15": {"Vzz_1e21_V_per_m2": 9.68, "asymmetry": 0.33, "isotope": "17O", "quadrupole_coupling_size_MHz": 5.99, "highest_NQR_line_MHz": 1.76}, "O16": {"Vzz_1e21_V_per_m2": 9.03, "asymmetry": 0.26, "isotope": "17O", "quadrupole_coupling_size_MHz": 5.59, "highest_NQR_line_MHz": 1.66}, "O17": {"Vzz_1e21_V_per_m2": 10.2, "asymmetry": 0.24, "isotope": "17O", "quadrupole_coupling_size_MHz": 6.3, "highest_NQR_line_MHz": 1.87}, "O18": {"Vzz_1e21_V_per_m2": 10.9, "asymmetry": 0.41, "isotope": "17O", "quadrupole_coupling_size_MHz": 6.77, "highest_NQR_line_MHz": 1.97}, "O19": {"Vzz_1e21_V_per_m2": 11.1, "asymmetry": 0.49, "isotope": "17O", "quadrupole_coupling_size_MHz": 6.86, "highest_NQR_line_MHz": 1.97}, "O20": {"Vzz_1e21_V_per_m2": 10.0, "asymmetry": 0.25, "isotope": "17O", "quadrupole_coupling_size_MHz": 6.2, "highest_NQR_line_MHz": 1.84}, "O21": {"Vzz_1e21_V_per_m2": 10.9, "asymmetry": 0.32, "isotope": "17O", "quadrupole_coupling_size_MHz": 6.73, "highest_NQR_line_MHz": 1.98}, "O22": {"Vzz_1e21_V_per_m2": 9.63, "asymmetry": 0.41, "isotope": "17O", "quadrupole_coupling_size_MHz": 5.96, "highest_NQR_line_MHz": 1.73}, "O23": {"Vzz_1e21_V_per_m2": 9.47, "asymmetry": 0.45, "isotope": "17O", "quadrupole_coupling_size_MHz": 5.86, "highest_NQR_line_MHz": 1.69}, "O24": {"Vzz_1e21_V_per_m2": 10.3, "asymmetry": 0.54, "isotope": "17O", "quadrupole_coupling_size_MHz": 6.37, "highest_NQR_line_MHz": 1.82}}}, "structure": {"cell": {"a": 8.146, "b": 8.161, "c": 8.529, "alpha": 118.24, "beta": 90.29, "gamma": 119.82}, "sites": [["Mn", "1a", 0, 0, 0], ["Cr", "1a", 0.2133, 0.4328, 0.6466], ["Cr", "1a", 0.4924, 0.9855, 0.4815], ["Cr", "1a", 0.7077, 0.4198, 0.1285], ["P", "1a", 0.105, 0.4874, 0.306], ["P", "1a", 0.3211, 0.2076, 0.8128], ["P", "1a", 0.3801, 0.2056, 0.3112], ["P", "1a", 0.6044, 0.9268, 0.8165], ["P", "1a", 0.82, 0.9284, 0.3096], ["P", "1a", 0.8859, 0.4938, 0.8172], ["O", "1a", 0.0919, 0.5456, 0.7903], ["O", "1a", 0.1298, 0.3134, 0.1479], ["O", "1a", 0.1634, 0.5175, 0.4926], ["O", "1a", 0.1742, 0.0368, 0.8545], ["O", "1a", 0.1802, 0.0166, 0.1541], ["O", "1a", 0.245, 0.3375, 0.7961], ["O", "1a", 0.2507, 0.7111, 0.3258], ["O", "1a", 0.3452, 0.076, 0.625], ["O", "1a", 0.3487, 0.3335, 0.4964], ["O", "1a", 0.4584, 0.7028, 0.7982], ["O", "1a", 0.4613, 0.0825, 0.3359], ["O", "1a", 0.5283, 0.3888, 0.9639], ["O", "1a", 0.5308, 0.3776, 0.2732], ["O", "1a", 0.5421, 0.8995, 0.6291], ["O", "1a", 0.5789, 0.1007, 0.9711], ["O", "1a", 0.6123, 0.8701, 0.3248], ["O", "1a", 0.7291, 0.2756, 0.6353], ["O", "1a", 0.8147, 0.9829, 0.8449], ["O", "1a", 0.8318, 0.9621, 0.1467], ["O", "1a", 0.8346, 0.7364, 0.2773], ["O", "1a", 0.8682, 0.6812, 0.8431], ["O", "1a", 0.8827, 0.4647, 0.9804], ["O", "1a", 0.8918, 0.4261, 0.2678], ["O", "1a", 0.9768, 0.1424, 0.4951]], "relaxed_in": "r²SCAN+U (U = 1.7 eV on Mn and 1 eV on Cr)", "starting_structure": "a calculated one from the Materials Project"}, "ground_state": {"method": "r²SCAN+U", "program": "dft", "energy_above_hull_meV_per_atom": 73, "magnetic_order": "ferromagnetic"}, "notes_on_the_results": {"notes": ["By Löwdin's projections, Mn's d orbitals hold 4.86 electrons, and dxy + dx²−y² − (dxz + dyz)/2 − dz² is 0.00, with z along the axis of Vzz. These counts move charge from anions to cations, so they compare only between sites with like neighbours, and to about 0.03 electron. A positive imbalance makes Vzz more positive, but uneven p orbitals, which aren't counted, often outweigh it.", "Where the asymmetry is near 1, Vzz's sign and axis say little.", "The remaining notes are on the crystal's structure and ground state.", "The crystal's relaxation began in space group R3 with 34 atoms in the primitive cell, and didn't keep that symmetry.", "The electrons with a U may settle in several states, and this is the lowest that a search found in this cell."]}, "run_times": {"this_property": ["r²SCAN+U single point with electric field gradients (34 atoms, 120 k-points, spin-polarised): 1.9 min on 16 vCPUs (AMD EPYC).", "r²SCAN+U single point (34 atoms, 120 k-points, spin-polarised): 3.1 min on 16 vCPUs (AMD EPYC).", "Together these used 81 vCPU-minutes."]}}